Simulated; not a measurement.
{"formula": "Sr2P2Se6", "space_group": "R-3", "property": "refractive index and optical absorption", "method": {"name": "r²SCAN+rVV10 by independent particles, moved to HSE06's gap, without excitons, local fields, phonons or spin–orbit coupling", "program": "dft", "known_error": "In our tests on 54 crystals with direct gaps over 1.2 eV, it missed the refractive index measured below the gap by 3% on average, while Abbe numbers were about a quarter too high, and absorption near the edge was often only half the measured."}, "notes": ["Local fields would lower the index and the absorption most for light polarised perpendicular to its layers. In our tests on four layered semiconductors, that index less the one within the layers was 0.2 to 0.6 too high, so a large birefringence may be half the real one, and a small one many times too small or of the wrong sign.", "The onsets share the error of HSE06's gap. In our tests on 150 semiconductors to which it gave 1 to 4 eV, HSE06 missed the measured gap by 0.3 eV on average, and was up to about 1 eV too narrow in ionic ones.", "Coordinates of k are in the reciprocal axes of the conventional cell.", "The remaining notes are on the crystal's structure and ground state.", "The gap in r²SCAN+rVV10 is typically 20 to 30% too narrow, by our tests."], "values": {"refractive_index_at_long_wavelengths": 2.44, "electronic_permittivity": 5.93, "refractive_index_at_589_nm": 2.6, "refractive_index_at_589_nm_by_polarisation": {"across c": 2.72, "along c": 2.34}, "birefringence_at_long_wavelengths": 0.317, "birefringence_at_589_nm": 0.381, "abbe_number": 11, "onset_of_direct_absorption_at_1_per_μm_eV": 3.4, "onset_above_band_gap_eV": 0.38, "onset_of_direct_absorption_at_10_per_μm_eV": 3.58, "direct_absorption_at_589_nm_per_μm": 0, "efficiency_of_an_ideal_solar_cell_0.5_μm_thick_by_direct_absorption_percent": 1.5}, "structure": {"cell": {"a": 6.963, "c": 20.045}, "sites": [["Sr", "6c", 0, 0, 0.2091], ["P", "6c", 0, 0, 0.4446], ["Se", "18f", 0.0063, 0.4334, 0.7478]], "relaxed_in": "r²SCAN+rVV10", "starting_structure": "a guess, made by putting other elements into another crystal's structure, and relaxing or resizing it with learned potentials"}, "ground_state": {"method": "r²SCAN+rVV10", "program": "dft", "energy_above_hull_meV_per_atom": 88, "magnetic_order": "none"}, "notes_on_the_results": {"notes": ["Every transition is moved up by 0.59 eV, which makes the least direct gap 3.35 eV, as in HSE06. The band gap in HSE06 is 3.02 eV, and without phonons nothing is absorbed between the two.", "The transition across r²SCAN+rVV10's least direct gap, at a point near k = (0.07, 0.02, 1.5), is weak: its Kane energy 2|p|²/m is 0.21 eV, as a mean over polarisations (0.02 across c and 0.61 along c). The first transition at that point whose mean Kane energy is 1 eV or more lies 0.65 eV higher.", "Some polarisation reaches 1 per μm at 3.35 eV, and at 3.47 eV all of them do, a spread of 0.12 eV. By axis, it is first reached at 3.47 eV across c and 3.35 eV along c.", "Up to 10 eV, the mean ε₂, smoothed by 0.1 eV, has peaks of 8.5 at 4.7 eV, 8.8 at 5.8 eV, 7.2 at 7.3 eV and 6.9 at 8.2 eV.", "Sunlight (AM1.5G) offers 1.7 mA/cm² above the band gap of 3.02 eV, of which a film 500 nm thick on a mirror, with no reflection at its front, absorbs 0.6 by direct transitions. With only the radiative loss of a perfect absorber with that gap, a film's efficiency would be 1.5%. With so indirect a gap a real film also absorbs with a phonon's help, as silicon does, and could be far more efficient.", "The remaining notes are on the crystal's structure and ground state.", "The crystal lies 88 meV per atom above another structure of this formula, a measured one (COD 1536185) in space group P2_1/c."]}, "run_times": {"this_property": ["HSE06 single point with band energies (10 atoms, 50 k-points, bands at 3 k-points): 23 s on 16 vCPUs (AMD EPYC).", "r²SCAN+rVV10 single point with independent-particle optics (10 atoms, 4×4×4 k-mesh, 124 bands, k·p interpolation between the k-points): 44 s on 4 vCPUs (AMD EPYC).", "r²SCAN+rVV10 single point with independent-particle optics (10 atoms, 4×4×4 k-mesh, 1 k-point for the optics, 32 empty bands): 27 s on 4 vCPUs (AMD EPYC).", "Together these used 11 vCPU-minutes."]}}